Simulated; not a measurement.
{"formula": "Au5GeSb4", "space_group": "I4/mmm", "property": "Mössbauer parameters", "of": {"nucleus": "197Au"}, "method": {"name": "r²SCAN", "program": "dft", "known_error": "Those of linear gold(I) were 11 to 38% too small, and those of square-planar gold(III) up to 1.9 mm/s off, most of all where the measured one is near zero."}, "notes": ["Spin–orbit coupling is left out, which can move the gradients at and beside Au and Sb. In our tests it moved some heavy elements' by next to nothing, and Bi's in Bi₂Se₃ by over half.", "The line was fitted to shifts from −1.47 to +2.45 mm/s, so one outside that range may be further off."], "caution": "Some of these results are doubtful; see the notes after them.", "values": {"sites": {"Au1": {"isomer_shift_mm_per_s": null, "quadrupole_splitting_mm_per_s": -1.07, "Vzz_1e21_V_per_m2": -10.1, "asymmetry": 0.03, "Vzz_axis": "along c (towards a neighbouring Sb)"}, "Au2": {"isomer_shift_mm_per_s": null, "quadrupole_splitting_mm_per_s": 0.03}, "Au3": {"isomer_shift_mm_per_s": null, "quadrupole_splitting_mm_per_s": 0.51, "Vzz_1e21_V_per_m2": 4.81, "asymmetry": 0.02, "Vzz_axis": "along c (along its bonds to Ge and Sb)"}}}, "structure": {"cell": {"a": 3.998, "c": 28.167}, "sites": [["Au", "2a", 0, 0, 0], ["Au", "4e", 0, 0, 0.1997], ["Au", "4e", 0, 0, 0.404], ["Ge", "2b", 0, 0, 0.5], ["Sb", "4e", 0, 0, 0.098], ["Sb", "4e", 0, 0, 0.3003]], "relaxed_in": "r²SCAN", "starting_structure": "a calculated one from the Alexandria database"}, "ground_state": {"method": "r²SCAN", "program": "dft", "energy_above_hull_meV_per_atom": 69, "magnetic_order": "none"}, "notes_on_the_results": {"notes": ["The parameters are for atoms at rest. Velocities are for the γ ray of 77.3 keV. The splitting has the sign of eQVzz, for the ground level's tabulated quadrupole moment Q of +547 mb (Stone, IAEA, INDC(NDS)-0833, 2021). A site's number counts its element's sites in the structure's order.", "At Au1 the isomer shift comes out as +4.28 mm/s.", "At Au2 the isomer shift comes out as +3.75 mm/s.", "At Au2, a coarser mesh of k-points changes the quadrupole splitting by 0.03 mm/s.", "So its gradient, in 10²¹ V/m², isn't given as a value: Vzz = +0.29 along c (towards a neighbouring Sb) and η = 0.06.", "At Au3 the isomer shift comes out as +3.97 mm/s.", "By Löwdin's projections in the DFT code, Au1's d orbitals hold 9.59 electrons, and dxy + dx²−y² − (dxz + dyz)/2 − dz² is +0.03, with z along the axis of Vzz; Au2's d orbitals hold 9.60 electrons, and dxy + dx²−y² − (dxz + dyz)/2 − dz² is 0.00, with z along the axis of Vzz; Au3's d orbitals hold 9.60 electrons, and dxy + dx²−y² − (dxz + dyz)/2 − dz² is −0.01, with z along the axis of Vzz. These counts move charge from anions to cations, so they compare only between sites with like neighbours, and to about 0.03 electron. A positive imbalance makes Vzz more positive, but uneven p orbitals, which aren't counted, often outweigh it.", "The isomer shift is against a source in Pt, from the density at the nucleus by a straight line that is fitted to the measured shifts of 12 sites. It misses those by nearly a fifth of their range, so the shift isn't given as a value.", "The remaining notes are on the crystal's structure and ground state.", "The crystal's relaxation began in space group C2/m with 10 atoms in the primitive cell, and ended within 0.03 Å of the higher symmetry of space group I4/mmm."]}, "run_times": {"this_property": ["r²SCAN single point with electric field gradients (10 atoms, 1,875 k-points): 78 s on 16 vCPUs (Intel Xeon).", "r²SCAN single point with electric field gradients on a coarser k-mesh as a check (10 atoms, 968 k-points): 82 s on 16 vCPUs (Intel Xeon).", "r²SCAN single point (10 atoms, 405 k-points): 20 s on 16 vCPUs (AMD EPYC).", "Together these used 48 vCPU-minutes."]}}